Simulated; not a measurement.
{"formula": "C8H16MnN6O8", "space_group": "P2_1/c", "property": "electric field gradients and quadrupole couplings", "method": {"name": "r²SCAN+rVV10", "program": "dft", "known_error": "In our tests on 74 crystals, none a known magnet or with a U, 83 quadrupole couplings lay typically 10% from the measured ones, but small ones can be far off, and in four salts with nearly degenerate d orbitals Fe's Mössbauer splittings were mostly 1.6 to 3 times too large."}, "notes": ["The gradients are for atoms at rest. Vzz is the tensor's principal value of largest size. A coupling is the size of eQVzz/h, for the isotope's tabulated quadrupole moment Q (Stone, IAEA, INDC(NDS)-0833, 2021). A site's number counts its element's sites in the structure's order.", "The gradients are those of the magnetic state, whose order, uneven filling of the orbitals or slight distortion can give a site a gradient or an asymmetry that the structure's symmetry forbids. Where it makes a site's atoms differ, the largest is given. An NQR line leaves out the hyperfine field of that order, which would split it.", "Our tests had no ²H, and no ¹⁴N in a molecule. Where water or a CH₃, NH₃ or NH₄ group turns, a measured coupling is an average, and can be far smaller.", "The remaining notes are on the crystal's structure and ground state.", "Without a U, the gap in r²SCAN+rVV10 of a compound with moments on an open d shell can be several times too narrow.", "r²SCAN+rVV10 can choose the wrong magnetic order, or give one to a crystal that really has none."], "caution": "Some of these results are doubtful; see the notes after them.", "structure": {"cell": {"a": 9.436, "b": 7.278, "c": 12.268, "beta": 115.56}, "sites": [["Mn", "2a", 0, 0, 0], ["C", "4e", 0.3597, 0.0734, 0.83], ["C", "4e", 0.3842, 0.7386, 0.8497], ["C", "4e", 0.3852, 0.0606, 0.1039], ["C", "4e", 0.4542, 0.5833, 0.3571], ["O", "4e", 0.0084, 0.0934, 0.17], ["O", "4e", 0.0548, 0.7231, 0.0803], ["O", "4e", 0.1974, 0.9934, 0.4845], ["O", "4e", 0.2371, 0.7231, 0.8162], ["N", "4e", 0.2502, 0.045, 0.0696], ["N", "4e", 0.2822, 0.2048, 0.8088], ["N", "4e", 0.4738, 0.5884, 0.877], ["H", "4e", 0.0846, 0.6465, 0.3265], ["H", "4e", 0.1001, 0.1667, 0.2215], ["H", "4e", 0.1151, 0.6458, 0.0478], ["H", "4e", 0.1223, 0.7398, 0.1673], ["H", "4e", 0.1159, 0.0885, 0.4523], ["H", "4e", 0.2004, 0.5677, 0.9143], ["H", "4e", 0.4184, 0.0339, 0.367], ["H", "4e", 0.4065, 0.0889, 0.5836]], "relaxed_in": "r²SCAN+rVV10", "starting_structure": "a measured one from the Crystallography Open Database"}, "values": {"sites": {"Mn": {"Vzz_1e21_V_per_m2": 1.61, "asymmetry": 0.74, "Vzz_axis": "at 80° to its shortest bond (to N)", "isotope": "55Mn", "quadrupole_coupling_size_MHz": 12.9, "highest_NQR_line_MHz": 3.55}, "C1": {"Vzz_1e21_V_per_m2": -3.69, "asymmetry": 0.16}, "C2": {"Vzz_1e21_V_per_m2": 3.11, "asymmetry": 0.38}, "C3": {"Vzz_1e21_V_per_m2": -3.71, "asymmetry": 0.12}, "C4": {"Vzz_1e21_V_per_m2": -3.7, "asymmetry": 0.34}, "O1": {"Vzz_1e21_V_per_m2": -13.4, "asymmetry": 0.77, "isotope": "17O", "quadrupole_coupling_size_MHz": 8.28, "highest_NQR_line_MHz": 2.28}, "O2": {"Vzz_1e21_V_per_m2": -11.0, "asymmetry": 0.87, "isotope": "17O", "quadrupole_coupling_size_MHz": 6.81, "highest_NQR_line_MHz": 1.84}, "O3": {"Vzz_1e21_V_per_m2": -12.2, "asymmetry": 0.87, "isotope": "17O", "quadrupole_coupling_size_MHz": 7.55, "highest_NQR_line_MHz": 2.04}, "O4": {"Vzz_1e21_V_per_m2": -12.6, "asymmetry": 0.98, "isotope": "17O", "quadrupole_coupling_size_MHz": 7.79, "highest_NQR_line_MHz": 2.07}, "N1": {"Vzz_1e21_V_per_m2": 5.47, "asymmetry": 0.77, "isotope": "14N", "quadrupole_coupling_size_MHz": 2.7, "highest_NQR_line_MHz": 2.55}, "N2": {"Vzz_1e21_V_per_m2": -6.01, "asymmetry": 0.92, "isotope": "14N", "quadrupole_coupling_size_MHz": 2.97, "highest_NQR_line_MHz": 2.91}, "N3": {"Vzz_1e21_V_per_m2": -7.21, "asymmetry": 0.3, "isotope": "14N", "quadrupole_coupling_size_MHz": 3.56, "highest_NQR_line_MHz": 2.94}, "H1": {"Vzz_1e21_V_per_m2": 3.54, "asymmetry": 0.12, "isotope": "2H", "quadrupole_coupling_size_MHz": 0.244, "highest_NQR_line_MHz": 0.191}, "H2": {"Vzz_1e21_V_per_m2": 3.44, "asymmetry": 0.12, "isotope": "2H", "quadrupole_coupling_size_MHz": 0.238, "highest_NQR_line_MHz": 0.186}, "H3": {"Vzz_1e21_V_per_m2": 2.74, "asymmetry": 0.11, "isotope": "2H", "quadrupole_coupling_size_MHz": 0.19, "highest_NQR_line_MHz": 0.147}, "H4": {"Vzz_1e21_V_per_m2": 3.21, "asymmetry": 0.1, "isotope": "2H", "quadrupole_coupling_size_MHz": 0.222, "highest_NQR_line_MHz": 0.172}, "H5": {"Vzz_1e21_V_per_m2": 3.36, "asymmetry": 0.12, "isotope": "2H", "quadrupole_coupling_size_MHz": 0.233, "highest_NQR_line_MHz": 0.181}, "H6": {"Vzz_1e21_V_per_m2": 3.41, "asymmetry": 0.1, "isotope": "2H", "quadrupole_coupling_size_MHz": 0.236, "highest_NQR_line_MHz": 0.182}, "H7": {"Vzz_1e21_V_per_m2": 3.5, "asymmetry": 0.17, "isotope": "2H", "quadrupole_coupling_size_MHz": 0.242, "highest_NQR_line_MHz": 0.192}, "H8": {"Vzz_1e21_V_per_m2": 3.15, "asymmetry": 0.18, "isotope": "2H", "quadrupole_coupling_size_MHz": 0.218, "highest_NQR_line_MHz": 0.173}}}, "ground_state": {"method": "r²SCAN+rVV10", "program": "dft", "energy_above_hull_meV_per_atom": 167, "magnetic_order": "ferromagnetic", "kind_of_order_is_decided_in_this_method": false}, "notes_on_the_results": {"notes": ["By Löwdin's projections, Mn's d orbitals hold 5.21 electrons, and dxy + dx²−y² − (dxz + dyz)/2 − dz² is 0.00, with z along the axis of Vzz. These counts move charge from anions to cations, so they compare only between sites with like neighbours, and to about 0.03 electron. A positive imbalance makes Vzz more positive, but uneven p orbitals, which aren't counted, often outweigh it.", "Where the asymmetry is near 1, Vzz's sign and axis say little.", "The remaining notes are on the crystal's structure and ground state.", "Its volume ends 7% smaller than in the measured structure from which it began. The calculation leaves out thermal and zero-point expansion.", "The magnetic order is undecided, since the lowest states are too close to rank with confidence. The spins lie 7.1 Å or more apart and hardly couple, so they would be paramagnetic at all but the lowest temperatures."]}, "run_times": {"this_property": ["r²SCAN+rVV10 single point with electric field gradients (78 atoms, 60 k-points, spin-polarised): 3.1 min on 16 vCPUs (Intel Xeon).", "r²SCAN+rVV10 single point (78 atoms, 60 k-points, spin-polarised): 4.1 min on 16 vCPUs (Intel Xeon).", "Together these used 1.9 vCPU-hours."]}}